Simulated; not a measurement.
{"material": "amorphous In₈₆Sn₁₄ oxide", "family": "amorphous oxide semiconductors", "design": {"base": "In", "second": "Sn", "second_percent": 14, "third": null, "third_percent": 0, "fourth": null, "fourth_percent": 0}, "nominal_atomic_percent": {"In": 33.46, "O": 61.09, "Sn": 5.45}, "method": "The learned potential PET-MAD-S 1.6 cooled 6 melts of about 102 atoms (starting temperature 3200 to 3500 K) at 72 to 660 K/ps, with its pressure corrected to DFT's, to 45% of their starting temperature, and then to 300 K in a few ps. r²SCAN+rVV10 then relaxed each glass's atoms and volume at 0 K. Springs kept the hot anions from pairing. So fast a quench leaves more disorder than a real glass has, and the composition may really crystallise or unmix. VASP then calculated the cells in r²SCAN+rVV10 at one k-point, without spin. A cell counts as relaxed if no force is over 0.15 eV/Å. A learned potential proposes how the ions follow a strain or a field, and directions in which it slides are pinned. That can leave one cell's modulus a fifth too high. The moduli are Voigt's averages, an upper bound. Neighbours are counted within 1.32 times the cation's usual distance to its three nearest anions, and their means are over the cations. The mean bond length averages each kind of bond's median. The formation energy is from the elements' crystals and molecules, whose runs had their own cutoff and k-meshes, with no correction. The electrons' responses are plain r²SCAN's. ε∞ is from our DFT code, by perturbation theory on a 3×3×3 mesh, with the cells as VASP had relaxed them. The ions' part of κ is VASP's, with Born charges from a finite field at one k-point. The spectrum is VASP's, of independent electrons on a 3×3×3 mesh, with the empty bands raised by HSE06's shift. Tauc's line is fitted where α is 30,000 to 200,000 per cm, and no gap is given where it ends well below the cells' lowest transitions. The index is at 633 nm, from our DFT code's ε∞, with that spectrum's dispersion.", "check_against_measurements": {"summary": "Against measurements on dense films and bulk glasses of oxides and oxynitrides, this method's mean error, and its root-mean-square error in a change, were: density 1% low and 5% (45 cases); Young's modulus 18% low and 21% (29 cases); index 1% high and 3% (34 cases); dielectric constant κ 3% low and 37% (76 cases); Tauc gap 13% low and 23% (31 cases, and 1 with no value). Over amorphous materials of all sorts, they were 1% high and 2% for 50 bond lengths, and 1% high and 13% for 53 coordination numbers. No formation energy or thermal conductivity was compared. Those cases had ε∞ from VASP's finite field at one k-point, so the index and κ with our DFT code's ε∞ haven't been compared with measurements.", "properties": {"density": {"bar": "met", "least_change_taken_as_resolved": "12%"}, "Young's modulus": {"bar": "missed, with an error in a change of 21% (23% among films), against a bar of 11% and 64% for predicting no change", "least_change_taken_as_resolved": "26%"}, "refractive index": {"bar": "missed, with an error in a change of 4.1% among films, against a bar of 3.5% and 19% for predicting no change", "least_change_taken_as_resolved": "7%"}, "dielectric constant κ": {"bar": "missed, with an error in a change of 37% (45% among films), against a bar of 15% and 90% for predicting no change", "least_change_taken_as_resolved": "57%"}, "mean bond length": {"bar": "missed, with an error in a change of 2.7% among films, against a bar of 2% and 22% for predicting no change", "least_change_taken_as_resolved": "4%"}, "mean coordination number": {"bar": "missed, with an error in a change of 13% (15% among films), against a bar of 10% and 69% for predicting no change", "least_change_taken_as_resolved": "17%"}}}, "density_g_per_cm3": {"mean": 6.897, "standard_error": 0.045, "cells": 6}, "youngs_modulus_gpa": {"mean": 112.385, "standard_error": 5.001, "cells": 6}, "refractive_index": {"mean": 2.222, "standard_error": 0.01, "cells": 4}, "static_dielectric_constant": {"mean": 16.845, "standard_error": 0.636, "cells": 4}, "mean_coordination": {"mean": 5.776, "standard_error": 0.039, "cells": 6}, "mean_bond_length_angstrom": {"mean": 2.156, "standard_error": 0.003, "cells": 6}, "formation_energy_ev_per_atom": {"mean": -1.782, "standard_error": 0.005, "cells": 6}, "reuss_lower_bound_on_youngs_modulus_gpa": 101.337, "neighbours": {"In": {"O": {"number": 5.75, "median_distance_angstrom": 2.17}}, "O": {"In": {"number": 3.153, "median_distance_angstrom": 2.17}, "Sn": {"number": 0.527, "median_distance_angstrom": 2.068}}, "Sn": {"O": {"number": 5.939, "median_distance_angstrom": 2.068}}}, "notes_on_the_results": {"remarks": ["4 of the 6 melts showed Bragg peaks at first, and ended amorphous only when cooled again, faster.", "HSE06's highest filled and lowest empty levels at Γ, which may be a defect's, lie 1.91, 1.99, 1.92, 1.97 eV apart in the cells. It puts the six levels on each side of the gap 1.05 eV further apart, on average, than r²SCAN does.", "No Tauc gap is given, since the fitted line ends below the cells' lowest transitions.", "The cells' own indices are 2.198, 2.241, 2.216, 2.232, and those cells' mean density is 6.902 g/cm³.", "These cells' mean spectrum absorbs at the index's wavelength (α is about 3,000 cm⁻¹), so that figure is the real part."]}, "run_times": ["melt and quench on the learned potential PET-MAD-S 1.6, 3 runs (103 atoms): 3,756 to 5,622 s each on 16 vCPUs (AMD EPYC, Intel Xeon).", "r²SCAN response to a field in our DFT code, 4 runs (100 to 103 atoms): 30 to 36 s each on one H100."]}